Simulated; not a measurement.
{"formula": "CuHg2BSe4", "space_group": "I-4", "property": "phonon spectrum", "method": {"name": "harmonic phonons by finite displacements in r²SCAN", "program": "The DFT code for the forces and phonopy 4.13 for the interpolation, with our own scripts for the force constants and sums", "known_error": "In our tests on crystals that r²SCAN makes metals without moments, the entropy at 298 K was typically 2% from the measured one and at worst 13% too low (13 crystals), the highest optical frequency at Γ, without any longitudinal shift, typically 4% and at worst 14% (14), and the zone's boundary wasn't tested."}, "notes": ["The force constants are from frozen waves at 4 distinct wavevectors, on a superlattice that is at least 11 Å across.", "The electrons are smeared by 0.15 eV, which weakens any anomaly that comes from the Fermi surface.", "The sums over the modes are given whether or not the crystal survives to each temperature, and leave out anharmonicity, thermal expansion and the electrons' part.", "The k-points can move a metal's low modes far: in our tests a denser mesh raised one by half in one metal, and made a large imaginary one real in another.", "An instability that the Fermi surface causes between the calculated wavevectors could be missed, as could a weak one to a uniform strain.", "The Debye temperature is that of a Debye spectrum with the same mean frequency, and can lie far from the usual one, which rests on the sound waves.", "The dispersion's lines are in the reciprocal axes of the conventional cell, and run from Γ up to the wave that doubles the primitive cell. A point with * is interpolated, which is least sure for the lowest branches, and can make a real mode imaginary.", "Wavevectors q are in the reciprocal axes of the conventional cell.", "The values leave out spin–orbit coupling.", "The remaining notes are on the crystal's structure and ground state.", "r²SCAN puts Cu's and Ag's filled d levels too high, so such a compound's gap is typically 0.6 to 1.1 eV too narrow, and can close."], "caution": "Some of these results are doubtful; see the notes after them.", "values": {"has_imaginary_modes": false, "highest_frequency_cm-1": 555, "optical_frequencies_at_gamma_cm-1": [27, 27, 44, 47, 80, 80, 126, 126, 136, 168, 168, 171, 173, 189, 205, 205, 214, 227, 507, 507, 536], "frequencies_at_zone_boundary_cm-1": {"q = (0, 0, 1)": [23, 23, 36, 41, 41, 42, 84, 84, 101, 125, 138, 138, 163, 163, 174, 178, 191, 200, 200, 200, 227, 523, 523, 540], "q = (1/2, 0, 1/2)": [26, 31, 33, 44, 48, 60, 75, 86, 102, 102, 128, 142, 156, 162, 173, 185, 190, 201, 208, 210, 228, 518, 520, 529], "q = (1/2, 1/2, 0)": [26, 28, 35, 36, 41, 49, 77, 81, 107, 131, 140, 147, 154, 157, 164, 179, 185, 196, 206, 211, 232, 510, 537, 555]}, "dispersion_cm-1": {"(ζ, 0, 0)": {"ζ = 0": [0, 0, 0, 27, 27, 44, 47, 80, 80, 126, 126, 136, 168, 168, 171, 173, 189, 205, 205, 214, 227, 507, 507, 536], "ζ = 1/4*": [21, 25, 29, 35, 44, 50, 57, 81, 83, 115, 127, 140, 162, 163, 172, 177, 193, 205, 206, 213, 227, 511, 513, 531], "ζ = 1/2*": [24, 32, 35, 42, 49, 62, 77, 86, 96, 103, 128, 143, 157, 163, 172, 183, 192, 203, 206, 210, 228, 518, 521, 527], "ζ = 3/4*": [26, 32, 35, 38, 46, 51, 82, 86, 102, 117, 133, 141, 159, 163, 175, 184, 188, 199, 203, 205, 228, 522, 524, 534], "ζ = 1": [23, 23, 36, 41, 41, 42, 84, 84, 101, 125, 138, 138, 163, 163, 174, 178, 191, 200, 200, 200, 227, 523, 523, 540]}, "(ζ, ζ, 0)": {"ζ = 0": [0, 0, 0, 27, 27, 44, 47, 80, 80, 126, 126, 136, 168, 168, 171, 173, 189, 205, 205, 214, 227, 507, 507, 536], "ζ = 1/8*": [17, 22, 25, 32, 37, 45, 51, 79, 83, 120, 128, 138, 163, 166, 171, 174, 192, 203, 206, 214, 227, 508, 512, 534], "ζ = 1/4*": [24, 28, 31, 38, 46, 54, 68, 79, 91, 112, 133, 142, 159, 162, 168, 176, 194, 200, 208, 213, 229, 509, 522, 536], "ζ = 3/8*": [25, 26, 36, 41, 44, 50, 74, 82, 102, 122, 138, 147, 155, 158, 165, 178, 189, 197, 207, 211, 231, 509, 532, 548], "ζ = 1/2": [26, 28, 35, 36, 41, 49, 77, 81, 107, 131, 140, 147, 154, 157, 164, 179, 185, 196, 206, 211, 232, 510, 537, 555]}, "(0, 0, ζ)": {"ζ = 0": [0, 0, 0, 27, 27, 44, 47, 80, 80, 126, 126, 136, 168, 168, 171, 173, 189, 205, 205, 214, 227, 507, 507, 536], "ζ = 1/4*": [12, 12, 24, 28, 28, 44, 51, 81, 81, 127, 127, 136, 168, 168, 171, 174, 188, 204, 204, 213, 227, 510, 510, 537], "ζ = 1/2*": [20, 20, 33, 33, 34, 43, 69, 82, 82, 131, 131, 134, 166, 166, 172, 179, 184, 203, 203, 209, 227, 515, 515, 538], "ζ = 3/4*": [22, 22, 37, 39, 39, 42, 84, 84, 90, 130, 136, 136, 164, 164, 173, 179, 187, 201, 201, 204, 227, 521, 521, 540], "ζ = 1": [23, 23, 36, 41, 41, 42, 84, 84, 101, 125, 138, 138, 163, 163, 174, 178, 191, 200, 200, 200, 227, 523, 523, 540]}}, "density_of_states": {"bin_width_cm-1": 40, "percent_of_modes": [15, 14, 11, 14, 19, 14, 0, 0, 0, 0, 0, 0, 5, 8]}, "mean_frequency_cm-1": 173, "mean_frequency_by_element_cm-1": {"Cu": 118, "Hg": 57, "B": 503, "Se": 162}, "debye_temperature_of_the_mean_frequency_K": 332, "widest_gap_cm-1": 274, "branch_groups": [{"branches": 20, "range_cm-1": [0, 214], "kinetic_energy_percent": {"Se": 54, "Hg": 30, "Cu": 15}}, {"branches": 1, "range_cm-1": [227, 233], "kinetic_energy_percent": {"Se": 96}}, {"branches": 3, "range_cm-1": [507, 555], "kinetic_energy_percent": {"B": 95}}], "zero_point_energy_meV_per_atom": 32.2, "vibrational_free_energy_meV_per_atom": {"50 K": 30, "100 K": 24, "200 K": -1, "298 K": -37, "600 K": -189, "1000 K": -449}, "vibrational_entropy_J_per_K_mol_atoms": {"50 K": 8.1, "100 K": 17.3, "200 K": 30.5, "298 K": 39.3, "600 K": 55.9, "1000 K": 68.5}, "isochoric_heat_capacity_J_per_K_mol_atoms": {"50 K": 10.0, "100 K": 16.5, "200 K": 21.2, "298 K": 22.9, "600 K": 24.4, "1000 K": 24.7}, "isochoric_specific_heat_at_298_K_J_per_g_K": 0.232, "mean_on_site_force_constant_N_per_m": {"Cu": 63, "Hg": 62, "B": 167, "Se": 144}, "rms_displacement_along_one_axis_at_298_K_Å": {"Cu": 0.134, "Hg": 0.163, "B": 0.098, "Se": 0.107}, "rms_displacement_along_one_axis_at_0_K_Å": {"Cu": 0.054, "Hg": 0.046, "B": 0.061, "Se": 0.042}, "rms_displacement_by_axis_at_298_K_Å": {"Cu": {"c": 0.135, "perpendicular to c": 0.134}, "Hg": {"c": 0.176, "perpendicular to c": 0.156}, "B": {"c": 0.101, "perpendicular to c": 0.096}, "Se": {"c": 0.114, "perpendicular to c": 0.104}}}, "structure": {"cell": {"a": 5.775, "c": 10.766}, "sites": [["Cu", "2a", 0, 0, 0], ["Hg", "2b", 0, 0, 0.5], ["Hg", "2c", 0, 0.5, 0.25], ["B", "2d", 0, 0.5, 0.75], ["Se", "8g", 0.1837, 0.2766, 0.8656]], "relaxed_in": "r²SCAN", "starting_structure": "a calculated one from the Alexandria database"}, "ground_state": {"method": "r²SCAN", "program": "dft", "energy_above_hull_meV_per_atom": 38, "magnetic_order": "none"}, "notes_on_the_results": {"notes": ["The zone's boundary is listed only where a wave doubles the cell. The softest mode there has 82% of its kinetic energy on Hg and 17% on Se, and moves the atoms mostly perpendicular to c. Hg moves furthest.", "It's calculated as a metal, without LO–TO splitting, so if the real crystal has a gap, the top of each band of modes may be too low."]}, "run_times": {"this_property": ["r²SCAN single point (8 atoms, 576 k-points): 50 s on 4 vCPUs (AMD EPYC).", "r²SCAN single point, 58 runs: from 28 s (8 atoms, 576 k-points) to 88 s (16 atoms, 288 k-points) on 16 vCPUs (AMD EPYC), summing to 58 min.", "phonopy, phonon spectrum and thermal properties from given force constants (8 atoms): 1 s on 4 vCPUs (Intel Xeon).", "phonopy, phonon density of states from given force constants (8 atoms): 1 s on 4 vCPUs (Intel Xeon).", "phonopy, phonon dispersion from given force constants (8 atoms): 1 s on 4 vCPUs (Intel Xeon).", "Together these used 15 vCPU-hours."]}}